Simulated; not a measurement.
{"formula": "Pd3AuGa2", "space_group": "Ibam", "property": "orbital make-up of the electronic states", "method": {"name": "r²SCAN, with Löwdin's projections of the states", "program": "our DFT code", "known_error": "In our tests on 61 crystals, our DFT code and VASP agreed within 0.05 eV on a centre and 1 point on a share nine times in ten, but another choice of orbitals often changes a share by 10 to 60% of itself, and typically moves a centre by 0.1 eV, or by 0.3 for an early metal's d and 0.7 for a metal's p."}, "notes": ["Our DFT code projects the states on free atoms' orbitals, made orthogonal by Löwdin's method, and our own script averages over energy, so counts and shares are approximate.", "A shell's centre is the mean energy of the middle 80% of its filled states, over all its element's atoms, and its marks are the means around their 10% and 90% points. Its count includes its share of the bonds, so a formally empty shell has one too.", "Energies are from the Fermi level, and states are counted down to −12 eV, or −17 for Ga 4s and Ga 4p. A shell may have gaps between its marks, so its centre is a mean and needn't be a level. Weight in a distant band can pull a mark far out, and the centre too.", "Densities of states are of both spins, and are converged to about 5%, except beside narrow peaks and in dips. Those at the Fermi level are averaged over about 0.1 eV, so beside a steep edge they take in its tail.", "The rest of the states lies in shells that aren't named, such as most elements' outer s, or in no orbital, as between the atoms. Most metals' empty p shells aren't projected on, so their neighbours' counts and shares take in part of that weight.", "These states are calculated without spin–orbit coupling, which would split Au 5d."], "structure": {"cell": {"a": 5.335, "b": 13.299, "c": 5.346}, "sites": [["Pd", "4a", 0, 0, 0.25], ["Pd", "8j", 0.2306, 0.3196, 0], ["Au", "4b", 0.5, 0, 0.25], ["Ga", "8j", 0.221, 0.1369, 0]], "relaxed_in": "r²SCAN", "starting_structure": "a calculated one from the Alexandria database"}, "values": {"filled_shells": {"Pd 4d": {"electrons_per_atom": 9.3, "centre_eV": -2.84, "lower_mark_eV": -4.9, "upper_mark_eV": -1.5}, "Au 5d": {"electrons_per_atom": 9.6, "centre_eV": -4.92, "lower_mark_eV": -6.8, "upper_mark_eV": -2.4}, "Ga 4s": {"electrons_per_atom": 1.2, "centre_eV": -6.69, "lower_mark_eV": -8.8, "upper_mark_eV": -1.2}, "Ga 4p": {"electrons_per_atom": 2.1, "centre_eV": -3.63, "lower_mark_eV": -6.7, "upper_mark_eV": -0.7}}, "states_at_the_fermi_level_per_eV_per_atom": 0.25, "mean_states_per_eV_per_atom_in_ranges_from_the_fermi_level": {"−1.5 to 0 eV": 0.49, "−0.3 to 0 eV": 0.28, "0 to 0.3 eV": 0.22, "0 to 1.5 eV": 0.21}, "shares_at_the_fermi_level_percent": {"Ga 4p": 37, "Pd 4d": 33, "Ga 4s": 13, "Au 5d": 4, "the rest": 12}, "states_at_the_fermi_level_per_eV_per_atom_of_its_element": {"Pd 4d": 0.16, "Au 5d": 0.068, "Ga 4s": 0.1, "Ga 4p": 0.28}}, "ground_state": {"method": "r²SCAN", "program": "our DFT code", "energy_above_hull_meV_per_atom": 73, "magnetic_order": "none"}, "notes_on_the_results": {"notes": ["Within 1.5 eV of the Fermi level the density of states, per eV and atom and averaged over about 0.1 eV, is highest (1.08) at the lower end of that range. Within 1.5 eV of the Fermi level it is lowest (0.081) at +0.95 eV."]}, "run_times": {"this_property": ["Our DFT code, r²SCAN single point with density of states (12 atoms, 7×7×7 k-mesh, 13×13×13 k-mesh for the density of states): 84 s on 16 vCPUs (Intel Xeon)."]}}